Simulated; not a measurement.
{"title": "On CuCl₂(001), one Cu atom takes 2 CH₃CN", "sort": "ligand addition", "process": "A model of a step in thermal atomic layer etching. Materials and reagents are varied systematically, so this pair needn't be a known or workable etch.", "surface": "CuCl₂(001). The reacting atom is one of the top Cu atoms, chosen for its low coordination. It starts with 4 Cl as neighbours, of which no Cl is terminal.", "notation": "Each energy is that of its equation's right side less the left, so it's negative where energy is released. What isn't in square brackets is a gas.", "series": [{"series": "On chlorides, heavier halides and chlorinated surfaces, a metal atom takes 2 CH₃CN", "what_changes": "the surface", "here": "CuCl₂(001)"}, {"series": "On CuCl₂(001), one Cu atom takes 2 of a neutral base", "what_changes": "the ligand", "here": "CH₃CN"}, {"series": "On CuCl₂(001), one Cu atom takes one CH₃CN after another", "what_changes": "their number", "here": 2}], "method": {"slab": "The slab was cut from the crystal, at r²SCAN+rVV10's lattice, as a stoichiometric and nonpolar one whose ending the learned potential PET-MAD chose. Both its sides were relaxed in r²SCAN+rVV10 before its lowest atoms were held. Its ions start in high spin, all parallel. The searches for lower electronic states keep that order, and no Hubbard U is used. For this record DFT relaxed all but the 30 held atoms of the slab's 90 (Cu₃₀Cl₆₀), in a periodic cell of 13.04 by 13.04 Å at 101° (1.67 nm²) that is 27.5 Å high.", "dft": "Plane-wave PAW DFT in our DFT code, with a cutoff of 570 eV (around which the plane waves fade out), the Γ point alone, Gaussian smearing of 0.02 eV and a dipole correction. Each gas is one molecule in a box, at the same cutoff. Structures were converged on r²SCAN+rVV10's own forces, to 0.03 eV/Å unless a doubt says otherwise, by our optimiser, in which a learned potential only chooses the next point. Each energy is then a single point with a search for lower electronic states, magnetic ones included. The values in HSE06-D3(BJ), rev-vdW-DF2 and RPBE are such single points on r²SCAN+rVV10's structures, and not those methods' own minima or saddles. RPBE has no dispersion term, so can put a state that dispersion binds, as it does a large adsorbed molecule, far too high.", "search": "Each changed surface was searched with the potential PET-MAD-S 1.6, learned from r²SCAN without spin, with D3(BJ) added, in 144 to 480 relaxations from random starts, short hot dynamics, ligands placed anew and hops of anions. The lowest forms were then annealed and ranked again by a second learned potential, for further starts. Only forms in which every ligand is whole and bonded to the reacting atom, and no other metal atom has moved by over 1.6 Å, were counted. Those counts include a deeper search, from new starts and with more moves of anions, for the surface with 2 CH₃CN on its Cu atom and the surface without its Cu atom and 2 Cl. The vacancy was also searched without the limit on moves, which gained 0.1 eV at most. Molecules' shapes and spins were searched with the learned potential OrbMol-v2. DFT relaxed the lowest one or few of each, and its own lowest is given. A lower form may exist.", "crystal": "The bulk crystal is CuCl₂ in the space group C2/m, relaxed in r²SCAN+rVV10, with a 7×7×4 mesh of k-points. It starts as a ferromagnet, and its largest moment in μB ends at 0.7 in HSE06-D3(BJ), 0.5 in RPBE, 0.5 in rev-vdW-DF2 and 0.6 in r²SCAN+rVV10."}, "known_errors": ["This sort of step hasn't been checked against measurements on surfaces.", "A search with twice the effort and another seed led DFT to a form of one of the changed surfaces over 0.1 eV lower in 11 of 46 repeated cases (by up to 1.33 eV). Those repeats were made without any deeper search. On halides, slabs with 1.5 to 2.1 times the atoms changed 12 cases' energies by 0.076 eV on average (2.1% of their mean size), and by at most 0.22. VASP, on the same structures and where it found the same total moments, changed 26 cases' energies by 0.035 eV on average (1.3% of their mean size), and by at most 0.18. A finer k-mesh changed 24 cases' energies by 0.007 eV on average (0.2% of their mean size), and by at most 0.08.", "With two or more ligands on the atom, one search alone can miss a far lower form. ", "Molecules and crystals passed our check of the changes between like cases, against measured or tabulated enthalpies, which include the vibrations that these energies lack. r²SCAN+rVV10's mean errors, with their shares of the enthalpies' mean size, were 0.17 eV (5%) for 19 sublimations of halides, 0.10 eV (9%) for 13 gaseous dimers and adducts, 0.31 eV (33%) for 9 gas reactions that each exchange two to four F for Cl (half of it from InF₃ alone) and 0.33 eV (35%) for 4 reactions that form gaseous acetylacetonates. In the first two groups its values mostly lie above the enthalpies. On r²SCAN+rVV10's structures the four shares were 4, 8, 50 and 52% in HSE06-D3(BJ); 11, 10, 39 and 46% in rev-vdW-DF2; 43, 42, 41 and 53% in RPBE; 4, 5, 35 and 24% in ωB97M-V.", "Energies are electronic ones, extrapolated to no smearing, with no zero-point, thermal or entropy terms and no spin–orbit coupling. They hold for this slab and coverage, and the slab's size wasn't varied for this case.", "These are differences between minima. No barrier was calculated, nor any decomposition of the ligands, and each gas is the one written molecule, though some would condense or form larger ones."], "doubts": ["Some of these results are doubtful; see the notes after them."], "values": [{"quantity": "energy to take up the last ligand", "definition": "[the surface with 1 CH₃CN on its Cu atom] + CH₃CN → [the surface with 2 CH₃CN on its Cu atom]", "eV": {"r²SCAN+rVV10": -0.68, "HSE06-D3(BJ)": -0.81, "rev-vdW-DF2": -0.56, "RPBE": 0.18}, "agreement": "The 3 methods with dispersion agree on the sign, and span 0.25 eV, or 37% of r²SCAN+rVV10's value. RPBE, without dispersion, has the opposite sign to r²SCAN+rVV10."}, {"quantity": "energy for the atom to leave with its ligands", "definition": "[the surface with 2 CH₃CN on its Cu atom] → [the surface without its Cu atom and 2 Cl] + CuCl₂(CH₃CN)₂", "eV": {"r²SCAN+rVV10": 2.57, "HSE06-D3(BJ)": 2.64, "rev-vdW-DF2": 2.57, "RPBE": 0.17}, "agreement": "The 3 methods with dispersion agree on the sign, and span 0.07 eV, or 3% of r²SCAN+rVV10's value. RPBE, without dispersion, has the same sign as r²SCAN+rVV10."}, {"quantity": "energy for the atom to leave as its plain halide", "definition": "[the starting surface] → [the surface without its Cu atom and 2 Cl] + CuCl₂", "eV": {"r²SCAN+rVV10": 3.57, "HSE06-D3(BJ)": 3.71, "rev-vdW-DF2": 2.79, "RPBE": 1.26}, "agreement": "The 3 methods with dispersion agree on the sign, and span 0.92 eV, or 26% of r²SCAN+rVV10's value. RPBE, without dispersion, has the same sign as r²SCAN+rVV10."}, {"quantity": "energy of the whole removal from this site", "definition": "[the starting surface] + 2 CH₃CN → [the surface without its Cu atom and 2 Cl] + CuCl₂(CH₃CN)₂", "eV": {"r²SCAN+rVV10": 2.11, "HSE06-D3(BJ)": 2.31, "rev-vdW-DF2": 1.71, "RPBE": 0.66}, "agreement": "The 3 methods with dispersion agree on the sign, and span 0.60 eV, or 28% of r²SCAN+rVV10's value. RPBE, without dispersion, has the same sign as r²SCAN+rVV10."}, {"quantity": "energy of the whole removal from the bulk crystal", "definition": "[one Cu atom's share of the bulk crystal] + 2 CH₃CN → CuCl₂(CH₃CN)₂", "eV": {"r²SCAN+rVV10": 0.56, "HSE06-D3(BJ)": 0.72, "rev-vdW-DF2": 0.48, "RPBE": -0.07}, "agreement": "The 3 methods with dispersion agree on the sign, and span 0.24 eV, or 43% of r²SCAN+rVV10's value. RPBE, without dispersion, has the opposite sign to r²SCAN+rVV10."}], "notes": ["In 5 of the slabs the program warned of a lower magnetic state than the order that is kept.", "In the search for the surface with 1 CH₃CN on its Cu atom, the learned potential met a form 0.28 eV below its own lowest, in which a ligand was no longer bonded to the reacting atom, and which DFT didn't calculate. That form was passed over, so the state may be metastable.", "For the surface with 1 CH₃CN on its Cu atom, a form whose total moment is 24 μB larger lies only 0.19 eV higher in r²SCAN+rVV10. The other methods didn't calculate it.", "With 1 CH₃CN, the Cu atom has moved 2.1 Å from its site, and is already partly removed.", "In the search for the surface with 2 CH₃CN on its Cu atom, the learned potential met a form 0.29 eV below its own lowest, in which a ligand was no longer bonded to the reacting atom, and which DFT didn't calculate. That form was passed over, so the state may be metastable.", "With 2 CH₃CN, the Cu atom has moved 2.4 Å from its site, and is already partly removed.", "In RPBE and rev-vdW-DF2 a slab has next to no gap where r²SCAN+rVV10 gives it one, so those values are less sure.", "In r²SCAN+rVV10 the first CH₃CN's uptake costs 0.22 eV. So the state with one may be a forced one, or have a lower form, which makes the second's uptake look stronger.", "HSE06-D3(BJ)'s values are less sure, since the program warned of the surface with 2 CH₃CN on its Cu atom and the surface without its Cu atom and 2 Cl (changed order, lower energy magnetic state).", "rev-vdW-DF2's values are less sure, since the program warned of the starting surface, the surface with 1 CH₃CN on its Cu atom, the surface with 2 CH₃CN on its Cu atom, the surface without its Cu atom and 2 Cl and CuCl₂ (lower energy magnetic state, changed order, unconfirmed state, fractionally occupied shell).", "RPBE's values are less sure, since the program warned of the starting surface, the surface with 1 CH₃CN on its Cu atom, the surface with 2 CH₃CN on its Cu atom, the surface without its Cu atom and 2 Cl and CuCl₂ (lower energy magnetic state, changed order, unconfirmed state, changed orbitals)."], "states": {"about": "All of these are r²SCAN+rVV10's, unless a key names another method. An atom's number is its place in the cell, and a bonded neighbour is any atom within about 1.3 times the sum of the covalent radii. Atoms' moments are Hirshfeld's. A slab's gap and edges are those of the whole thin slab at its k-points, surface states and underside included, so they aren't the material's own. Where a molecule has no bound empty level, its LUMO is a state of its box. The dipole is the whole cell's, and is positive where its positive end is on top. Numbers differ from state to state. Positions are those of the reacting atom, its ligands and their bonded neighbours, or of the atoms around a vacancy, with the vacuum along +z.", "each": [{"state": "the starting surface", "formula": "Cu₃₀Cl₆₀", "bonded_neighbours_Å": {"Cu22": "Cl46 2.28, Cl54 2.28, Cl73 2.28, Cl81 2.28"}, "bonds_that_tie_it_to_the_surface_Å": {"Cu22": [2.28, 2.28, 2.28, 2.28]}, "bader_charges_e": {"Cu22": 1.01}, "moments_muB": {"cell": 30.0, "Cu22": 0.58, "sizes on the other Cu": "0.58 to 0.58"}, "gap_eV": {"r²SCAN+rVV10": 0.87, "HSE06-D3(BJ)": 2.53}, "band_edges_from_the_vacuum_eV": {"r²SCAN+rVV10": {"highest_filled": -7.12, "lowest_empty": -6.25}, "HSE06-D3(BJ)": {"highest_filled": -7.99, "lowest_empty": -5.46}}, "dipole_e_Å": 0.0, "positions_Å": "Cu22 5.84 7.99 13.11; Cl46 7.50 8.77 11.75; Cl54 5.40 6.21 11.75; Cl73 6.27 9.77 14.47; Cl81 4.18 7.21 14.47"}, {"state": "the surface with 1 CH₃CN on its Cu atom", "formula": "Cu₃₀C₂H₃NCl₆₀", "other_starts_relaxed_by_dft_lie_higher_by_eV": [0.19, 0.21], "bonded_neighbours_Å": {"Cu22": "N91 1.95, Cl81 2.22, Cl73 2.24, Cl55 2.32"}, "bonds_that_tie_it_to_the_surface_Å": {"Cu22": [2.22, 2.24, 2.32]}, "ligands'_bonds_to_metal_atoms_Å": ["CH₃CN: N91–Cu22 1.95"], "rise_from_its_starting_place_Å": 2.0, "bader_charges_e": {"Cu22": 1.01, "N91": -1.35, "sum over the ligands": 0.09}, "moments_muB": {"cell": 6.0, "Cu22": 0.45, "sizes on the other Cu": "0.51 to 0.59"}, "gap_eV": {"r²SCAN+rVV10": 0.24, "HSE06-D3(BJ)": 1.43}, "dipole_e_Å": 1.19}, {"state": "the surface with 2 CH₃CN on its Cu atom", "formula": "Cu₃₀C₄H₆N₂Cl₆₀", "other_starts_relaxed_by_dft_lie_higher_by_eV": [0.0, 0.35], "bonded_neighbours_Å": {"Cu22": "N97 1.98, N91 1.98, Cl73 2.30, Cl81 2.30, Cl55 2.57"}, "bonds_that_tie_it_to_the_surface_Å": {"Cu22": [2.3, 2.3, 2.57]}, "ligands'_bonds_to_metal_atoms_Å": ["CH₃CN: N91–Cu22 1.98", "CH₃CN: N97–Cu22 1.98"], "rise_from_its_starting_place_Å": 2.43, "bader_charges_e": {"Cu22": 1.12, "N91": -1.35, "N97": -1.35, "sum over the ligands": 0.18}, "moments_muB": {"cell": 30.0, "Cu22": 0.6, "sizes on the other Cu": "0.57 to 0.60"}, "gap_eV": {"r²SCAN+rVV10": 0.4, "HSE06-D3(BJ)": 2.06}, "band_edges_from_the_vacuum_eV": {"r²SCAN+rVV10": {"highest_filled": -5.19, "lowest_empty": -4.78}, "HSE06-D3(BJ)": {"highest_filled": -5.93, "lowest_empty": -3.87}}, "dipole_e_Å": 1.79, "positions_Å": "Cu22 6.02 7.85 15.54; Cl55 7.81 6.39 14.42; Cl73 6.10 9.88 14.46; Cl81 4.05 7.36 14.46; N91 7.38 8.60 16.76; C92 8.27 9.24 17.10; C93 9.37 10.07 17.51; H94 9.23 10.43 18.53; H95 10.30 9.51 17.44; H96 9.43 10.92 16.82; N97 5.55 6.36 16.76; C98 5.10 5.37 17.10; C99 4.51 4.12 17.51; H100 3.70 3.88 16.81; H101 5.25 3.33 17.47; H102 4.10 4.21 18.52"}, {"state": "CH₃CN", "formula": "C₂H₃N", "bader_charges_e": {"N1": -1.26}}, {"state": "the surface without its Cu atom and 2 Cl", "formula": "Cu₂₉Cl₅₈", "other_starts_relaxed_by_dft_lie_higher_by_eV": [0.18, 0.59], "bonded_neighbours_Å": {"Cl53": "Cu24 2.13, Cu10 2.65", "Cl45": "Cu18 2.13, Cu6 2.65", "Cu24": "Cl53 2.13, Cl84 2.23, Cl61 2.26, Cl81 2.55", "Cu18": "Cl45 2.13, Cl69 2.23, Cl39 2.26, Cl70 2.55", "Cu10": "Cl54 2.27, Cl51 2.28, Cl62 2.29, Cl59 2.32, Cl53 2.65", "Cu6": "Cl54 2.27, Cl51 2.28, Cl46 2.29, Cl43 2.32, Cl45 2.65"}, "moments_muB": {"cell": 29.0, "sizes on the other Cu": "0.57 to 0.59"}, "gap_eV": {"r²SCAN+rVV10": 0.5, "HSE06-D3(BJ)": 2.05}, "dipole_e_Å": 0.07, "positions_Å": "Cu6 9.26 7.32 13.03; Cu10 7.19 4.78 13.03; Cu18 7.91 10.75 12.78; Cu24 3.55 5.42 12.78; Cl45 7.45 8.87 11.88; Cl53 5.30 6.25 11.88"}, {"state": "CuCl₂(CH₃CN)₂", "formula": "CuC₄H₆N₂Cl₂", "bonded_neighbours_Å": {"Cu1": "N10 1.94, N4 1.94, Cl2 2.20, Cl3 2.20"}, "bader_charges_e": {"Cu1": 1.1, "Cl2": -0.63, "Cl3": -0.63, "N4": -1.31, "N10": -1.31}, "moments_muB": {"molecule": 1.0, "Cu1": 0.59, "Cl2": 0.15, "Cl3": 0.15}, "homo_lumo_gap_eV": {"r²SCAN+rVV10": 1.61, "HSE06-D3(BJ)": 3.36}, "positions_Å": "Cu1 8.33 11.41 8.34; Cl2 6.69 11.38 6.86; Cl3 9.48 12.21 10.04; N4 7.51 10.03 9.42; C5 6.92 9.34 10.12; C6 6.17 8.49 11.01; H7 5.13 8.45 10.69; H8 6.22 8.88 12.02; H9 6.59 7.48 10.99; N10 9.62 12.05 7.04; C11 10.31 12.59 6.30; C12 11.18 13.28 5.38; H13 10.57 13.82 4.65; H14 11.81 12.56 4.86; H15 11.81 13.98 5.92"}, {"state": "CuCl₂", "formula": "CuCl₂", "bonded_neighbours_Å": {"Cu1": "Cl2 2.03, Cl3 2.03"}, "bader_charges_e": {"Cu1": 0.87, "Cl3": -0.43}, "moments_muB": {"molecule": 1.0, "Cu1": 0.49, "Cl2": 0.26, "Cl3": 0.26}}]}, "notes_on_the_results": {"doubts": ["In the surface with 1 CH₃CN on its Cu atom the moments of atoms far from the site differ from the starting surface's, and its energy includes that change."]}, "run_times": ["r²SCAN+rVV10 relaxation in our DFT code, with the learned potential PET-MAD choosing the steps, 16 runs (87 to 102 atoms): 189 to 1,331 s each on 16 vCPUs (AMD EPYC, Intel Xeon).", "r²SCAN+rVV10 single point in our DFT code, with a search for lower electronic states, 16 runs (87 to 102 atoms): 120 to 882 s each on 16 vCPUs (AMD EPYC, AMD EPYC 9755, AMD EPYC 9R45, Intel Xeon).", "search for low forms with the learned potential PET-MAD and D3(BJ), 7 runs (87 to 102 atoms): 890 to 2,778 s each on 16 vCPUs (AMD EPYC, Intel Xeon).", "search for low forms with the learned potential PET-MAD and D3(BJ) (90 atoms): 885 s on 32 vCPUs (Intel Xeon).", "rev-vdW-DF2 single point in our DFT code, with a search for lower electronic states, 5 runs (87 to 102 atoms): 92 to 625 s each on 16 vCPUs (AMD EPYC, Intel Xeon).", "RPBE single point in our DFT code, with a search for lower electronic states, 5 runs (87 to 102 atoms): 75 to 300 s each on 16 vCPUs (AMD EPYC, Intel Xeon).", "HSE06-D3(BJ) single point in our DFT code, with a search for lower electronic states, 3 runs (87 to 90 atoms): 19 to 24 s each on one H200.", "anneals by molecular dynamics, and relaxations with a learned potential, and not DFT, 4 runs (87 to 102 atoms): 73 to 106 s each on one shared H100.", "HSE06-D3(BJ) single point in our DFT code, with a search for lower electronic states, 2 runs (96 to 102 atoms): 477 to 2,944 s each on 16 vCPUs (AMD EPYC, Intel Xeon).", "search for a molecule's low forms with the learned potential OrbMol-v2, 3 runs (3 to 15 atoms): 11 to 39 s each on 8 vCPUs (AMD EPYC, Intel Xeon).", "r²SCAN+rVV10 relaxation of a molecule in our DFT code, with the learned potential OrbMol-v2 choosing the steps, 3 runs (3 to 15 atoms): 18 to 228 s each on 16 vCPUs (AMD EPYC).", "r²SCAN+rVV10 single point of a molecule in our DFT code, with a search for lower electronic states, 2 runs (3 to 6 atoms): 62 to 78 s each on 8 vCPUs (AMD EPYC, Intel Xeon).", "rev-vdW-DF2 single point of a molecule in our DFT code, with a search for lower electronic states, 2 runs (3 to 6 atoms): 24 to 66 s each on 8 vCPUs (AMD EPYC).", "RPBE single point of a molecule in our DFT code, with a search for lower electronic states, 2 runs (3 to 6 atoms): 12 to 74 s each on 8 vCPUs (AMD EPYC).", "HSE06-D3(BJ) single point of a molecule in our DFT code, with a search for lower electronic states (6 atoms): 26 s on 8 vCPUs (AMD EPYC).", "a run of our DFT code that needed more memory (6 atoms): 226 s on 8 vCPUs (Intel Xeon).", "ωB97M-V single point of a molecule in our DFT code, with a search for lower electronic states, 2 runs (6 to 15 atoms): 77 to 352 s each on 16 vCPUs (AMD EPYC).", "r²SCAN+rVV10 single point of a molecule in our DFT code, with a search for lower electronic states (15 atoms): 174 s on 16 vCPUs (Intel Xeon).", "rev-vdW-DF2 single point of a molecule in our DFT code, with a search for lower electronic states (15 atoms): 53 s on 16 vCPUs (Intel Xeon).", "RPBE single point of a molecule in our DFT code, with a search for lower electronic states (15 atoms): 41 s on 16 vCPUs (AMD EPYC).", "HSE06-D3(BJ) single point of a molecule in our DFT code, with a search for lower electronic states (15 atoms): 121 s on 16 vCPUs (Intel Xeon 6975P-C).", "HSE06-D3(BJ) single point of a molecule in our DFT code, with a search for lower electronic states (3 atoms): 17 s on one H200.", "ωB97M-V single point of a molecule in our DFT code, with a search for lower electronic states (3 atoms): 19 s on one H200.", "r²SCAN+rVV10 single point of the bulk crystal in our DFT code, with a search for lower electronic states (3 atoms): 8 s on 16 vCPUs (AMD EPYC).", "rev-vdW-DF2 single point of the bulk crystal in our DFT code, with a search for lower electronic states (3 atoms): 7 s on 16 vCPUs (AMD EPYC).", "RPBE single point of the bulk crystal in our DFT code, with a search for lower electronic states (3 atoms): 7 s on 16 vCPUs (AMD EPYC).", "HSE06-D3(BJ) single point of the bulk crystal in our DFT code, with a search for lower electronic states (3 atoms): 12 s on one H100."]}